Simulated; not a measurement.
{"material": "amorphous SiO₂/largely crystalline HfO₂ with an oxide layer of Ce, at 3.6×10¹⁴ cations/cm²", "family": "thinner and thicker dipole layers between amorphous silica and largely crystalline hafnia", "design": {"dopant": "Ce", "codopant": null, "share": 50, "cations": 4}, "added_cations_1e14_per_cm2": {"Ce": 3.63}, "method": "Learned potentials made this structure. NEP89 quenched the two films, and PET-MAD relaxed them, and then, with every mass set to 25 u, melted the middle of the stack at 5000 K, held it at 3200 K for 4.5 ps, cooled it to 1400 K in 9 ps and then to 100 K, and relaxed it. r²SCAN at 500 eV (PAW, Γ point, dipole correction) then relaxed it for up to 12 steps, towards 0.12 eV/Å. Atoms tagged 0 stayed where the potentials put them, and those tagged 2 moved as one body. The undoped stacks' and crystalline oxides' values were calculated beforehand in the DFT code, with the same PAW files. A threshold shift is the vacuum step of a blank, which is the same stack with a layer of HfO₂, less this stack's. The blank's layer has as many cations as this one. What HSE06 adds to the blank is taken from a blank with eight. No cell was tested for whether bonds still join the silica to the hafnia.", "check_against_measurements": "At this dose the method failed its check. With La, Al and Y, mean shifts from the blank were 0.165 V off, where predicting no shift gives 0.166, though the three came out in the measured order. From the stack with no layer, which wasn't the check's zero, they were 0.05 V off. The measured values were interpolated or scaled from other doses, and the other elements and quantities are unchecked at this one. No measured shift was compared for Ce.", "limits": "There is no silicon channel, gate metal or fixed charge, and the layer was put at the interface by hand. The potentials have no explicit long-range electrostatics. PET-MAD's energies favour large dipoles more than r²SCAN's do, so it probably exaggerates differences between layers. The slab's free faces can set its gap. The melt's height is fixed by an assumed volume for each oxide, which the added thickness mostly repeats.", "note": "This is one small glass. Its step scatters from glass to glass by 0.6 to 1.2 V, depending on the layer, so only the mean of many is a prediction. A state's shares are as the DFT code divides it among the atoms, and another division would give other shares.", "zero_of_the_shifts": "The blank only adds HfO₂ to HfO₂, which should shift nothing, yet its vacuum step lies 0.21 ± 0.05 V from that of the stack with no layer, for an unknown cause. So the zero of these shifts is unsure by about that much, and those from the blank were mostly more negative than the measured ones.", "threshold_shift_of_all_cells_V": {"mean": -0.343, "standard_error": 0.061, "cells": 125, "mean_from_the_stack_with_no_layer": -0.133}, "r2SCAN": {"vacuum_step_hafnia_less_silica_eV": -0.793, "slab_gap_eV": 0.847, "highest_filled_state_shares": {"O": 0.97, "Si": 0.0, "Hf": 0.03, "Ce": 0.0}, "lowest_empty_state_shares": {"O": 0.03, "Si": 0.0, "Hf": 0.0, "Ce": 0.97}, "threshold_shift_V": -1.523, "largest_force_left_eV_per_angstrom": 0.09, "dopants": {"Ce": {"effective_coordination_number": 4.37, "oxygen_bond_angstrom": 2.189, "share_of_its_oxygens_on_Si": 0.29, "share_of_its_oxygens_on_Hf": 0.65}}, "Si_O_Si_bridges": 43, "oxygens_on_one_Si": 10, "O_O_bonds": 0}, "structure_from_the_learned_potentials": {"cell_angstrom": [10.5, 10.5, 28.0], "elements": "O O Si O Si O O O O O Si Si O O O O O O O Si O O Si O O O O O Si O O O O Si O Si O Si O O Si O O O Si O O O Si O Si Si Si Si Si O O O O O O O O O Si Si Si Si O Si O Si Hf O O O Hf Hf O O O O O O Hf Hf O O O O O O O O O O O O O O O Hf Hf O O Hf Hf O O Hf Hf O O O Hf O O Hf Hf Hf O Hf O O O O O Hf O O Hf Hf O Hf O O O O Hf Hf O O Hf Hf O Ce O Ce Ce O O O Ce O O O", "tags": "000100110111100000111011001101010000010101100100101111111100111110000000112212212121222121111221222222112111122221221122112121122211211112121112111111111111", "positions_angstrom": [[3.497, 2.172, 6.19], [4.709, 10.22, 8.517], [0.591, 2.062, 8.552], [7.424, 2.547, 9.275], [2.102, 1.363, 6.2], [1.678, 7.81, 5.092], [0.702, 2.135, 10.157], [2.709, 3.584, 10.934], [9.574, 1.588, 8.208], [8.665, 0.406, 10.375], [6.843, 3.987, 9.683], [9.487, 5.178, 11.156], [5.493, 3.914, 10.592], [1.025, 2.388, 5.534], [9.637, 4.157, 6.283], [4.038, 8.484, 5.744], [7.383, 0.137, 8.159], [5.687, 0.768, 6.35], [4.791, 8.05, 10.757], [4.056, 4.501, 11.126], [10.291, 5.985, 10.013], [10.448, 8.305, 8.825], [4.466, 0.988, 9.493], [8.072, 4.606, 10.591], [1.365, 6.654, 7.472], [8.922, 6.267, 7.903], [8.203, 7.568, 10.121], [2.358, 7.928, 9.754], [2.509, 8.99, 5.85], [8.579, 9.024, 12.254], [2.26, 10.498, 5.324], [3.094, 0.763, 10.312], [4.19, 7.248, 8.12], [8.236, 1.189, 9.027], [9.948, 6.637, 5.557], [6.011, 10.142, 7.491], [7.526, 5.428, 5.863], [3.846, 7.258, 9.701], [5.747, 3.474, 6.264], [5.718, 9.6, 12.597], [4.978, 2.168, 6.804], [0.658, 7.91, 17.222], [1.684, 6.949, 14.42], [4.911, 2.234, 8.447], [9.001, 5.64, 6.411], [6.693, 7.152, 12.43], [5.216, 6.1, 6.224], [1.629, 1.094, 7.748], [1.25, 3.064, 11.36], [0.963, 3.523, 7.911], [5.27, 8.052, 12.336], [9.441, 7.084, 9.168], [5.538, 0.703, 12.236], [1.059, 2.828, 14.28], [8.159, 7.566, 11.759], [3.749, 5.738, 10.142], [1.338, 2.149, 12.728], [9.958, 3.078, 14.659], [6.573, 4.87, 8.317], [2.074, 9.091, 7.402], [9.407, 0.982, 12.814], [5.602, 0.921, 10.642], [0.436, 9.86, 11.467], [1.532, 1.722, 15.33], [9.403, 10.34, 11.699], [6.244, 4.941, 6.71], [4.938, 7.596, 6.752], [1.471, 7.997, 8.398], [6.199, 8.6, 7.024], [1.042, 6.544, 5.873], [1.518, 5.007, 5.59], [0.704, 3.779, 6.309], [9.731, 1.376, 18.588], [8.075, 8.277, 17.835], [6.38, 6.545, 21.093], [9.88, 4.022, 20.903], [6.656, 6.516, 18.426], [8.13, 5.429, 21.385], [8.125, 9.308, 22.839], [8.067, 0.3, 19.25], [6.38, 4.02, 20.901], [8.351, 5.995, 19.29], [2.879, 6.544, 21.095], [9.73, 0.145, 17.022], [4.629, 5.43, 21.385], [1.128, 0.182, 21.371], [8.133, 6.87, 22.905], [7.685, 0.619, 15.127], [9.879, 1.301, 21.085], [2.931, 5.165, 16.517], [6.093, 10.115, 16.778], [2.341, 9.88, 14.256], [5.126, 5.27, 18.722], [4.627, 9.309, 22.843], [4.629, 6.869, 22.908], [0.101, 5.114, 16.738], [6.376, 9.273, 20.89], [4.628, 4.056, 22.854], [9.88, 6.547, 21.083], [4.627, 1.614, 22.9], [9.88, 9.276, 20.888], [6.38, 8.019, 22.476], [6.898, 6.031, 14.712], [4.607, 0.429, 19.244], [2.879, 9.27, 20.889], [8.052, 9.362, 16.012], [1.63, 4.446, 17.942], [9.809, 8.748, 15.129], [7.038, 5.345, 16.758], [1.128, 5.43, 21.384], [9.88, 8.017, 22.47], [1.13, 4.056, 22.856], [1.129, 1.613, 22.902], [1.891, 4.185, 14.205], [2.879, 8.019, 22.476], [2.878, 1.296, 21.084], [1.053, 5.78, 19.26], [0.126, 6.914, 15.518], [9.879, 2.763, 22.483], [6.379, 2.762, 22.481], [6.622, 1.708, 12.8], [8.852, 4.172, 16.18], [8.128, 4.055, 22.858], [0.933, 2.621, 18.372], [2.877, 4.02, 20.9], [5.496, 8.06, 18.629], [3.382, 3.191, 18.135], [4.627, 0.18, 21.369], [1.124, 6.868, 22.905], [6.379, 1.297, 21.087], [8.16, 2.022, 13.941], [4.708, 4.335, 17.003], [8.129, 1.614, 22.904], [2.777, 1.347, 18.729], [1.068, 0.298, 19.225], [6.966, 7.912, 15.179], [5.072, 2.527, 16.087], [1.128, 9.308, 22.842], [3.236, 5.712, 14.262], [8.129, 0.183, 21.37], [7.499, 3.867, 14.641], [3.016, 0.314, 17.029], [6.238, 9.838, 18.736], [2.879, 2.762, 22.479], [4.142, 4.878, 12.662], [2.335, 10.38, 12.19], [5.027, 5.475, 15.231], [4.635, 0.697, 15.481], [9.999, 7.51, 18.945], [4.202, 7.47, 13.344], [0.042, 4.106, 11.726], [9.08, 6.313, 12.27], [1.083, 10.147, 15.964], [8.785, 2.808, 17.579], [8.917, 5.997, 15.029], [4.149, 1.015, 13.039]]}, "structure_after_r2SCAN": {"cell_angstrom": [10.5, 10.5, 28.0], "elements": "O O Si O Si O O O O O Si Si O O O O O O O Si O O Si O O O O O Si O O O O Si O Si O Si O O Si O O O Si O O O Si O Si Si Si Si Si O O O O O O O O O Si Si Si Si O Si O Si Hf O O O Hf Hf O O O O O O Hf Hf O O O O O O O O O O O O O O O Hf Hf O O Hf Hf O O Hf Hf O O O Hf O O Hf Hf Hf O Hf O O O O O Hf O O Hf Hf O Hf O O O O Hf Hf O O Hf Hf O Ce O Ce Ce O O O Ce O O O", "tags": "000100110111100000111011001101010000010101100100101111111100111110000000112212212121222121111221222222112111122221221122112121122211211112121112111111111111", "positions_angstrom": [[3.497, 2.172, 6.19], [4.709, 10.22, 8.517], [0.591, 2.062, 8.552], [7.449, 2.558, 9.271], [2.102, 1.363, 6.2], [1.678, 7.81, 5.092], [0.742, 2.18, 10.15], [2.743, 3.695, 10.927], [9.574, 1.588, 8.208], [8.66, 0.38, 10.35], [6.866, 3.994, 9.674], [9.502, 5.191, 11.158], [5.523, 3.896, 10.575], [1.025, 2.388, 5.534], [9.637, 4.157, 6.283], [4.038, 8.484, 5.744], [7.383, 0.137, 8.159], [5.687, 0.768, 6.35], [4.841, 8.174, 10.703], [4.127, 4.553, 11.123], [10.294, 6.001, 10.015], [10.448, 8.305, 8.825], [4.514, 1.004, 9.502], [8.087, 4.61, 10.603], [1.365, 6.654, 7.472], [8.922, 6.267, 7.903], [8.218, 7.608, 10.097], [2.366, 7.927, 9.75], [2.509, 8.99, 5.85], [8.77, 9.062, 12.237], [2.26, 10.498, 5.324], [3.157, 0.821, 10.337], [4.19, 7.248, 8.12], [8.236, 1.189, 9.027], [9.948, 6.637, 5.557], [6.011, 10.142, 7.491], [7.526, 5.428, 5.863], [3.879, 7.321, 9.7], [5.747, 3.474, 6.264], [5.918, 9.705, 12.509], [4.978, 2.168, 6.804], [1.168, 8.153, 17.095], [1.841, 6.946, 14.11], [4.911, 2.234, 8.447], [9.001, 5.64, 6.411], [6.777, 7.275, 12.404], [5.216, 6.1, 6.224], [1.629, 1.094, 7.748], [1.303, 3.116, 11.338], [0.963, 3.523, 7.911], [5.372, 8.194, 12.262], [9.448, 7.089, 9.153], [5.634, 0.8, 12.238], [1.326, 2.938, 14.254], [8.244, 7.648, 11.722], [3.864, 5.815, 10.174], [1.479, 2.236, 12.713], [10.231, 3.248, 14.593], [6.573, 4.87, 8.317], [2.074, 9.091, 7.402], [9.481, 1.137, 12.656], [5.67, 1.025, 10.649], [0.546, 9.984, 11.368], [1.751, 1.804, 15.286], [9.516, 10.408, 11.634], [6.244, 4.941, 6.71], [4.938, 7.596, 6.752], [1.471, 7.997, 8.398], [6.199, 8.6, 7.024], [1.042, 6.544, 5.873], [1.518, 5.007, 5.59], [0.704, 3.779, 6.309], [10.21, 1.715, 18.487], [8.628, 8.524, 17.683], [6.884, 6.904, 20.972], [10.384, 4.38, 20.782], [7.125, 6.842, 18.35], [8.634, 5.788, 21.264], [8.63, 9.667, 22.718], [8.563, 0.622, 19.141], [6.884, 4.379, 20.78], [8.861, 6.332, 19.163], [3.384, 6.903, 20.973], [10.171, 0.412, 16.978], [5.133, 5.789, 21.264], [1.632, 0.541, 21.25], [8.637, 7.228, 22.784], [8.057, 0.991, 15.122], [10.383, 1.66, 20.964], [3.337, 5.549, 16.404], [6.579, 10.421, 16.721], [2.332, 9.832, 14.19], [5.545, 5.672, 18.658], [5.131, 9.668, 22.721], [5.134, 7.228, 22.787], [0.478, 5.38, 16.628], [6.881, 9.631, 20.768], [5.132, 4.414, 22.733], [10.384, 6.906, 20.962], [5.131, 1.972, 22.778], [10.384, 9.634, 20.766], [6.884, 8.378, 22.354], [7.26, 6.322, 14.579], [5.103, 0.803, 19.128], [3.384, 9.629, 20.767], [8.509, 9.641, 15.912], [2.049, 4.788, 17.807], [10.227, 9.038, 15.065], [7.379, 5.629, 16.67], [1.632, 5.788, 21.262], [10.384, 8.376, 22.349], [1.634, 4.415, 22.734], [1.633, 1.972, 22.78], [2.241, 4.227, 14.264], [3.384, 8.377, 22.355], [3.382, 1.655, 20.962], [1.516, 6.14, 19.129], [0.477, 7.18, 15.392], [10.383, 3.122, 22.362], [6.883, 3.121, 22.36], [6.66, 1.778, 12.978], [9.222, 4.446, 16.065], [8.632, 4.414, 22.736], [1.411, 2.955, 18.269], [3.382, 4.379, 20.779], [6.033, 8.426, 18.497], [3.837, 3.581, 17.989], [5.132, 0.539, 21.248], [1.628, 7.227, 22.784], [6.883, 1.656, 20.966], [8.404, 2.308, 13.798], [5.169, 4.75, 16.921], [8.633, 1.972, 22.782], [3.285, 1.731, 18.599], [1.598, 0.62, 19.04], [7.386, 8.226, 15.066], [5.679, 2.937, 16.081], [1.632, 9.667, 22.72], [3.501, 5.86, 14.213], [8.633, 0.542, 21.249], [7.854, 4.19, 14.464], [3.621, 0.766, 16.864], [6.717, 10.218, 18.691], [3.383, 3.121, 22.358], [4.318, 4.943, 12.642], [2.435, 10.396, 12.223], [5.406, 5.767, 15.083], [5.347, 1.108, 15.424], [10.476, 7.847, 18.841], [4.302, 7.663, 13.284], [0.061, 4.125, 11.735], [9.079, 6.341, 12.263], [1.574, 10.337, 16.094], [9.228, 3.128, 17.51], [9.267, 6.286, 14.994], [4.261, 1.034, 13.076]]}, "run_times": ["melt and quench of 2 cells with the learned potential PET-MAD, 64 runs (156 atoms): 2,606 to 5,207 s each on 4 vCPUs (AMD EPYC, Intel Xeon).", "r²SCAN relaxation, 128 runs (156 atoms): 310 to 4,120 s each on 16 vCPUs (AMD EPYC, Intel Xeon).", "HSE06 single point, 4 runs (156 atoms): 414 to 1,351 s each on 16 vCPUs (AMD EPYC)."]}